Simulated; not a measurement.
{"formula": "Gd3RhAu2In3", "space_group": "P-62m", "property": "orbital make-up of the electronic states", "method": {"name": "r²SCAN, with Löwdin's projections of the states", "program": "our DFT code", "known_error": "In our tests on 61 crystals, our DFT code and VASP agreed within 0.05 eV on a centre and 1 point on a share nine times in ten, but another choice of orbitals often changes a share by 10 to 60% of itself, and typically moves a centre by 0.1 eV, or by 0.3 for an early metal's d and 0.7 for a metal's p."}, "notes": ["Our DFT code projects the states on free atoms' orbitals, made orthogonal by Löwdin's method, and our own script averages over energy, so counts and shares are approximate.", "A shell's centre is the mean energy of the middle 80% of its filled states, over all its element's atoms, and its marks are the means around their 10% and 90% points. Its count includes its share of the bonds, so a formally empty shell has one too.", "r²SCAN puts Gd's filled 4f states about 3 eV too high, and its empty ones too low.", "Energies are from the Fermi level, and states are counted down to −12 eV, or −17 for Gd 5d, In 5s and In 5p. A shell may have gaps between its marks, so its centre is a mean and needn't be a level. Weight in a distant band can pull a mark far out, and the centre too.", "Densities of states are of both spins, and are converged to about 5%, except beside narrow peaks and in dips. Those at the Fermi level are averaged over about 0.1 eV, so beside a steep edge they take in its tail.", "The rest of the states lies in shells that aren't named, such as most elements' outer s, or in no orbital, as between the atoms. Most metals' empty p shells aren't projected on, so their neighbours' counts and shares take in part of that weight.", "The d shell of Gd is wide enough to take in part of the neighbours' states, so its weight in the filled states and at the Fermi level can be too high.", "These states are calculated without spin–orbit coupling, which would split Au 5d, Gd 4f and In 5p.", "The remaining notes are on the crystal's structure and ground state.", "A non-collinear magnetic order, of which none was calculated, may be lower.", "r²SCAN can choose the wrong magnetic order in a metal."], "values": {"filled_shells": {"Gd 5d": {"electrons_per_atom": 2.1, "centre_eV": -2.46, "lower_mark_eV": -6.0, "upper_mark_eV": -0.2}, "Gd 4f": {"electrons_per_atom": 7.1, "centre_eV": -5.55, "lower_mark_eV": -5.6, "upper_mark_eV": -5.3}, "Rh 4d": {"electrons_per_atom": 8.4, "centre_eV": -2.15, "lower_mark_eV": -3.5, "upper_mark_eV": -0.9}, "Au 5d": {"electrons_per_atom": 9.5, "centre_eV": -5.12, "lower_mark_eV": -5.8, "upper_mark_eV": -4.4}, "In 5s": {"electrons_per_atom": 1.1, "centre_eV": -5.81, "lower_mark_eV": -7.8, "upper_mark_eV": -2.2}, "In 5p": {"electrons_per_atom": 2.2, "centre_eV": -2.46, "lower_mark_eV": -5.9, "upper_mark_eV": -0.3}}, "states_at_the_fermi_level_per_eV_per_atom": 0.56, "mean_states_per_eV_per_atom_in_ranges_from_the_fermi_level": {"−1.5 to 0 eV": 0.61, "−0.3 to 0 eV": 0.75, "0 to 0.3 eV": 0.46, "0 to 1.5 eV": 0.68}, "shares_at_the_fermi_level_percent": {"Gd 5d": 40, "In 5p": 31, "Rh 4d": 10, "Gd 4f": 2, "Au 5d": 2, "In 5s": 2, "the rest": 13}, "states_at_the_fermi_level_per_eV_per_atom_of_its_element": {"Gd 5d": 0.68, "Gd 4f": 0.04, "Rh 4d": 0.49, "Au 5d": 0.057, "In 5s": 0.026, "In 5p": 0.52}}, "structure": {"cell": {"a": 7.714, "c": 3.961}, "sites": [["Gd", "3f", 0.4026, 0, 0], ["Rh", "1a", 0, 0, 0], ["Au", "2d", "1/3", "2/3", 0.5], ["In", "3g", 0.7503, 0, 0.5]], "relaxed_in": "r²SCAN", "starting_structure": "a calculated one from the Open Quantum Materials Database"}, "ground_state": {"method": "r²SCAN", "program": "our DFT code", "energy_above_hull_meV_per_atom": 0, "magnetic_order": "antiferromagnetic"}, "notes_on_the_results": {"notes": ["Within 1.5 eV of the Fermi level the density of states, per eV and atom and averaged over about 0.1 eV, is highest (4.65) at the upper end of that range. Within 1.5 eV of the Fermi level it is lowest (0.31) at +0.65 eV."]}, "run_times": {"this_property": ["Our DFT code, r²SCAN single point with density of states (18 atoms, 6×6×6 k-mesh, 10×10×10 k-mesh for the density of states, spin-polarised): 4.0 min on 16 vCPUs (AMD EPYC)."]}}